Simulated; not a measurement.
{"formula": "Y2Zn3Al", "space_group": "Imm2", "property": "orbital make-up of the electronic states", "method": {"name": "r²SCAN, with Löwdin's projections of the states", "program": "our DFT code", "known_error": "In our tests on 61 crystals, our DFT code and VASP agreed within 0.05 eV on a centre and 1 point on a share nine times in ten, but another choice of orbitals often changes a share by 10 to 60% of itself, and typically moves a centre by 0.1 eV, or by 0.3 for an early metal's d and 0.7 for a metal's p."}, "notes": ["Our DFT code projects the states on free atoms' orbitals, made orthogonal by Löwdin's method, and our own script averages over energy, so counts and shares are approximate.", "A shell's centre is the mean energy of the middle 80% of its filled states, over all its element's atoms, and its marks are the means around their 10% and 90% points. Its count includes its share of the bonds, so a formally empty shell has one too.", "In our tests against measurement (in arXiv:1505.05245 and arXiv:2007.11150), r²SCAN put the d states of Zn and Cd 1.6 to 3.2 eV too high.", "Energies are from the Fermi level, and states are counted down to −17 eV. A shell may have gaps between its marks, so its centre is a mean and needn't be a level. Weight in a distant band can pull a mark far out, and the centre too.", "Densities of states are of both spins, and are converged to about 5%, except beside narrow peaks and in dips. Those at the Fermi level are averaged over about 0.1 eV, so beside a steep edge they take in its tail.", "The rest of the states lies in shells that aren't named, such as most elements' outer s, or in no orbital, as between the atoms. Most metals' empty p shells aren't projected on, so their neighbours' counts and shares take in part of that weight.", "The d shell of Y is wide enough to take in part of the neighbours' states, so its weight in the filled states and at the Fermi level can be too high.", "The remaining notes are on the crystal's structure and ground state.", "The crystal lies 77 meV per atom above another structure of this formula, one built by analogy with a form of Ca₂Zn₃Ga, in space group Cm."], "values": {"filled_shells": {"Y 4d": {"electrons_per_atom": 2.4, "centre_eV": -1.74, "lower_mark_eV": -5.6, "upper_mark_eV": -0.2}, "Zn 3d": {"electrons_per_atom": 9.9, "centre_eV": -7.4, "lower_mark_eV": -7.9, "upper_mark_eV": -7.0}, "Al 3p": {"electrons_per_atom": 2.9, "centre_eV": -2.2, "lower_mark_eV": -5.7, "upper_mark_eV": -0.5}}, "states_at_the_fermi_level_per_eV_per_atom": 0.71, "mean_states_per_eV_per_atom_in_ranges_from_the_fermi_level": {"−1.5 to 0 eV": 0.61, "−0.3 to 0 eV": 0.68, "0 to 0.3 eV": 0.71, "0 to 1.5 eV": 0.51}, "shares_at_the_fermi_level_percent": {"Y 4d": 66, "Al 3p": 9, "Zn 3d": 1, "the rest": 24}, "states_at_the_fermi_level_per_eV_per_atom_of_its_element": {"Y 4d": 1.41, "Zn 3d": 0.017, "Al 3p": 0.37}}, "structure": {"cell": {"a": 3.86, "b": 4.281, "c": 15.223}, "sites": [["Y", "2a", 0, 0, 0], ["Y", "2b", 0, 0.5, 0.2558], ["Zn", "2a", 0, 0, 0.4255], ["Zn", "2a", 0, 0, 0.5866], ["Zn", "2b", 0, 0.5, 0.8322], ["Al", "2b", 0, 0.5, 0.6679]], "relaxed_in": "r²SCAN", "starting_structure": "a calculated one from the Alexandria database"}, "ground_state": {"method": "r²SCAN", "program": "our DFT code", "energy_above_hull_meV_per_atom": 77, "magnetic_order": "none"}, "notes_on_the_results": {"notes": ["Within 1.5 eV of the Fermi level the density of states, per eV and atom and averaged over about 0.1 eV, is highest (0.72) at +0.25 eV. It stays above half of that from −2.03 to +1.48 eV, which reaches beyond those 1.5 eV. Within 1.5 eV of the Fermi level it is lowest (0.36) at the upper end of that range."]}, "run_times": {"this_property": ["Our DFT code, r²SCAN single point with density of states (6 atoms, 10×10×10 k-mesh, 18×18×18 k-mesh for the density of states): 54 s on 16 vCPUs (Intel Xeon)."]}}